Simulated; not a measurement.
{"formula": "Na2NiPd2O6", "space_group": "C2/m", "property": "relaxed structure and formation energy", "method": {"name": "r²SCAN+U (U = 2.4 eV on Ni)", "program": "dft", "known_error": "On oxides and halides with a U in our tests, it missed measured formation enthalpies by 0.03 eV per atom and volumes by 1% on average. Its competing phases and elements may have used any of our builds. Put on one zero, their energies agreed within 0.13 meV per atom in nine of ten, but about one magnetic run in fifty ended in another state."}, "notes": ["A learned potential took the relaxation's first steps, and DFT finished it. No distortion of lower symmetry was looked for, except any that an order of spins or orbitals brings, so the crystal may be unstable against one.", "The hull is built from a list of measured and predicted phases of these elements, in the same method. Most of those were relaxed by a learned potential and then loosely by DFT, which in a few left the potential's cell as it was.", "The energies of the metals with a U, and of O₂, F₂ and Cl₂, each have a shift that is fitted to measured formation enthalpies.", "A label such as O1 counts that element's sites, in the structure's order.", "The formation energy is relative to bcc Na, Ni's fitted energy, fcc Pd (ferromagnetic in r²SCAN, unlike the real metal; the moments lower that metal by about 10 meV per Pd atom) and O₂'s fitted energy.", "Our list of phases has no other structure of this formula, so none was compared.", "Its gap is called direct or indirect in the zone of the magnetic cell, which is twice as large as the crystal's primitive cell and folds its bands.", "In our tests on oxides of divalent Mn or Ni, the gap in r²SCAN with a U was mostly too narrow, by up to 1.8 eV.", "r²SCAN+U can choose the wrong magnetic order, or give one to a crystal that really has none."], "structure": {"cell": {"a": 5.215, "b": 9.115, "c": 5.631, "beta": 107.54}, "sites": [["Na", "4g", 0, 0.1628, 0], ["Ni", "2c", 0, 0, 0.5], ["Pd", "4h", 0, 0.3346, 0.5], ["O", "4i", 0.2726, 0, 0.306], ["O", "8j", 0.2327, 0.1735, 0.6951]], "relaxed_in": "r²SCAN+U (U = 2.4 eV on Ni)", "before_relaxation": {"source": "a calculated one from the Alexandria database", "space_group": "C2/m", "cell": {"a": 5.295, "b": 9.256, "c": 5.725, "beta": 107.78}, "sites": [["Na", "4g", 0, 0.1639, 0], ["Ni", "2c", 0, 0, 0.5], ["Pd", "4h", 0, 0.3346, 0.5], ["O", "4i", 0.2703, 0, 0.3072], ["O", "8j", 0.2329, 0.1733, 0.6947]]}}, "values": {"formation_energy_eV_per_atom": -1.167, "energy_above_hull_meV_per_atom": 0, "band_gap_eV": 1.52, "gap_is_direct": false, "least_direct_gap_eV": 1.58, "density_g_per_cm3": 5.38, "volume_Å3_per_atom": 11.6, "magnetic_order": "antiferromagnetic", "kind_of_order_is_decided_in_this_method": true, "net_moment_μB_per_formula_unit": 0.0, "dimensions_of_bonding": 3, "is_polar": false, "nearest_neighbours_Å": {"Pd–O": 2.01, "Ni–O": 2.04, "Na–O": 2.38}, "neighbours": {"Na": "6 O (4 at 2.38 and 2 at 2.39 Å) [NaO₆ octahedron, angles 77 to 103°]", "Ni": "6 O (2 at 2.04 and 4 at 2.09 Å) [NiO₆ octahedron, angles 82 to 98°]", "Pd": "6 O (2 at 2.01 and 4 at 2.02 Å) [PdO₆ octahedron, angles 82 to 97°]", "O1": "2 Pd at 2.02 Å, 1 Ni at 2.04 Å and 2 Na at 2.39 Å", "O2": "2 Pd at 2.01 and 2.02 Å, 1 Ni at 2.09 Å and 2 Na at 2.38 Å"}, "shortest_distances_of_other_pairs_Å": {"Na–Na": 2.97, "Ni–Pd": 3.01, "Pd–Pd": 3.02, "Na–Ni": 3.18, "Na–Pd": 3.21}, "lowest_mixture_of_other_formulas": [{"formula": "Na2NiPdO4", "space_group": "P2/m", "share_of_atoms": 0.485, "formation_energy_eV_per_atom": -1.315, "structure_is_from": "Alexandria"}, {"formula": "Na2Pd3O7", "space_group": "P-1", "share_of_atoms": 0.364, "formation_energy_eV_per_atom": -0.968, "structure_is_by_analogy": true}, {"formula": "NiPdO3", "space_group": "R-3", "share_of_atoms": 0.151, "formation_energy_eV_per_atom": -0.86, "structure_is_by_analogy": true}], "energy_above_that_mixture_meV_per_atom": -47}, "notes_on_the_results": {"notes": ["Through its 6 O, Na shares edges with 3 Na, 2 Ni and 4 Pd, and corners with 2 Ni and 4 Pd. Through its 6 O, Ni shares edges with 4 Na and 6 Pd, and corners with 4 Na. Through its 6 O, Pd shares edges with 4 Na, 3 Ni and 3 Pd, and corners with 4 Na.", "The relaxed crystal is itself among the listed phases, one from Alexandria.", "Occupations of the d shells' natural orbitals, out of 1 for each spin, with U = 2.4 eV on Ni: Ni, majority 1.00 × 4, 0.99 and minority 0.99 × 3, 0.16, 0.14."]}, "run_times": {"relaxation_and_ground_state": ["The learned potential PET-OMat, first guess at the structure, which DFT may not use (11 atoms): 12 s on 4 vCPUs (AMD EPYC).", "r²SCAN+U single point, 9 runs: from 7 s (11 atoms, 48 k-points, light settings) to 17 s (22 atoms, 24 k-points, spin-polarised, light settings) on 4 vCPUs (Intel Xeon), summing to 1.9 min.", "r²SCAN+U single point, 3 runs (spin-polarised): from 13 s (11 atoms, 288 k-points) to 33 s (22 atoms, 144 k-points) on 16 vCPUs (Intel Xeon), summing to 64 s.", "r²SCAN+U relaxation (11 atoms, 80 k-points, spin-polarised, 5 steps): 10 s on 16 vCPUs (Intel Xeon).", "r²SCAN+U single point with band energies, 2 runs (22 atoms, 144 k-points, spin-polarised): 32 s (bands at 24 k-points) and 63 s (bands at 146 k-points) on 16 vCPUs (Intel Xeon).", "Together these used 53 vCPU-minutes."]}}